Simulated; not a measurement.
{"formula": "Ba4ZrV3O12", "space_group": "C2", "property": "refractive index and optical absorption", "method": {"name": "r²SCAN+U by independent particles, moved to HSE06's gap, without excitons, local fields, phonons or spin–orbit coupling", "program": "dft", "known_error": "We have no test on magnets, and in our tests on 54 other crystals with direct gaps over 1.2 eV, it missed the refractive index measured below the gap by 3% on average."}, "notes": ["HSE06 can hold up moments and open a false gap in a compound that is really a metal, as many with one d electron or a mixed valence are.", "The onsets share the error of HSE06's gap. In our tests on seven magnetic oxides of Ti or V, HSE06's gap was 0.9 to 2.2 eV wider than the measured one.", "The remaining notes are on the crystal's structure and ground state.", "r²SCAN+U can choose the wrong magnetic order, or give one to a crystal that really has none.", "A U can give moments to a compound with one d electron that really has none, as it does the metal SrVO₃, and VO₂, whose ions really pair.", "With a U, an order of the d orbitals can distort a crystal far more than it really does."], "caution": "Some of these results are doubtful; see the notes after them.", "structure": {"cell": {"a": 10.052, "b": 5.797, "c": 9.961, "beta": 108.31}, "sites": [["Ba", "4c", 0.1315, 0, 0.3942], ["Ba", "4c", 0.2164, 0.4836, 0.1519], ["Zr", "2a", 0, 0.9873, 0], ["V", "2b", 0, 0.5155, 0.5], ["V", "4c", 0.0951, 0.4828, 0.7712], ["O", "4c", 0.0395, 0.7166, 0.867], ["O", "4c", 0.0437, 0.2343, 0.8737], ["O", "4c", 0.1081, 0.4869, 0.38], ["O", "4c", 0.1211, 0.7264, 0.6284], ["O", "4c", 0.1219, 0.2792, 0.6363], ["O", "4c", 0.2116, 0.9767, 0.1187]], "relaxed_in": "r²SCAN+U (U = 1 eV on V)", "starting_structure": "a calculated one from the Open Quantum Materials Database"}, "values": {"refractive_index_at_long_wavelengths": 2.18, "electronic_permittivity": 4.75, "refractive_index_at_589_nm": 2.29, "refractive_index_at_589_nm_by_polarisation": {"at 3° from a": 2.22, "along b": 2.23, "nearly perpendicular to the ab plane": 2.41}, "birefringence_at_long_wavelengths": 0.125, "birefringence_at_589_nm": 0.189, "abbe_number": null, "onset_of_direct_absorption_at_1_per_μm_eV": 2.58, "onset_above_band_gap_eV": 0.31, "onset_of_direct_absorption_at_10_per_μm_eV": 2.91, "direct_absorption_at_589_nm_per_μm": 0, "efficiency_of_an_ideal_solar_cell_0.5_μm_thick_by_direct_absorption_percent": 9.1}, "ground_state": {"method": "r²SCAN+U", "program": "dft", "energy_above_hull_meV_per_atom": 44, "magnetic_order": "antiferromagnetic"}, "notes_on_the_results": {"notes": ["Every transition is moved up by 1.39 eV, which makes the least direct gap 2.42 eV, as in HSE06. The band gap in HSE06 is 2.27 eV, and without phonons nothing is absorbed between the two.", "The transition across r²SCAN+U's least direct gap is forbidden or nearly so: its Kane energy 2|p|²/m is under 0.01 eV. The first transition at that point whose mean Kane energy is 1 eV or more lies 2.94 eV higher.", "Some polarisation reaches 1 per μm at 2.56 eV, and at 2.70 eV all of them do, a spread of 0.14 eV. The first polarisation lies at 31° from c and the last at 10° from a, 87° apart.", "Up to 9 eV, the mean ε₂, smoothed by 0.1 eV, has peaks of 2.1 at 3.0 eV, 0.67 at 3.5 eV, 3.5 at 4.8 eV and 5.8 at 7.7 eV.", "The mean index rises by 0.1680 from 656 to 486 nm, for an Abbe number of 7.7, which doesn't count, since the crystal absorbs at or near those wavelengths.", "Sunlight (AM1.5G) offers 9.5 mA/cm² above the band gap of 2.27 eV, of which a film 500 nm thick on a mirror, with no reflection at its front, absorbs 5.1 by direct transitions. With only the radiative loss of a perfect absorber with that gap, a film's efficiency would be 9.1%. That is as uncertain as the absorption near the edge.", "The shift exceeds the gap that it corrects, so the strength of the absorption near the edge is uncertain. Where that absorption is strong, the index is uncertain too, even at long wavelengths. In a magnet one shift for all transitions is crude, and those within an ion's own shell, which colour many such crystals, are missing.", "The remaining notes are on the crystal's structure and ground state.", "The crystal's relaxation began in space group R-3m with 20 atoms in the primitive cell, and didn't keep that symmetry.", "The lowest calculated mixture of competing phases rests on the fitted energy of V, with which that metal's compounds are usually off by 0.1 eV for each of its atoms, and seldom by over 0.3. Alloys and other metal-rich compounds of V are left out in r²SCAN+U, and one of them might lower the mixture.", "Against the structure on which the magnetic orders were first compared, the lowest one's relaxation strains the crystal by up to 1.2% and shifts atoms by up to 0.11 Å."]}, "run_times": {"this_property": ["HSE06 single point with band energies (40 atoms, 16 k-points, bands at 5 k-points, spin-polarised): 2.5 min on 32 vCPUs (AMD EPYC).", "r²SCAN+U single point with independent-particle optics (40 atoms, 96 k-points, 361 bands, k·p interpolation between the k-points, spin-polarised): 7.1 min on 16 vCPUs (AMD EPYC).", "r²SCAN+U single point with independent-particle optics (40 atoms, 96 k-points, 1 k-point for the optics, 131 empty bands, spin-polarised): 7.1 min on 16 vCPUs (AMD EPYC).", "Together these used 5.1 vCPU-hours."]}}